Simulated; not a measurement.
{"formula": "RbGeSbBr6", "space_group": "P312", "property": "relaxed structure and formation energy", "method": {"name": "r²SCAN+rVV10", "program": "dft"}, "notes": ["A learned potential took the relaxation's first steps, and DFT finished it. No distortion of lower symmetry was looked for, except any that an order of spins or orbitals brings, so the crystal may be unstable against one.", "The values with spin–orbit coupling rest on a further run, with no atom moved. All the others leave it out.", "The hull is built from a list of measured and predicted phases of these elements, in the same method. Most of those were relaxed by a learned potential and then loosely by DFT, which in a few left the potential's cell as it was.", "Our list of phases has no other structure of this formula, so none was compared.", "The gap of a halide in r²SCAN+rVV10 is typically 25 to 35% too narrow, by our tests.", "With spin–orbit coupling a gap in r²SCAN+rVV10 is usually too narrow, so it needn't be nearer the real one than the gap without."], "values": {"formation_energy_eV_per_atom": -0.907, "energy_above_hull_meV_per_atom": 50, "cohesive_energy_eV_per_atom": 2.75, "band_gap_eV": 2.9, "gap_is_direct": false, "least_direct_gap_eV": 2.98, "density_g_per_cm3": 3.84, "volume_Å3_per_atom": 36.51, "magnetic_order": "none", "formation_energy_with_spin_orbit_eV_per_atom": -0.9, "band_gap_with_spin_orbit_eV": 2.74, "least_direct_gap_with_spin_orbit_eV": 2.79, "dimensions_of_bonding": 3, "is_polar": false, "nearest_neighbours_Å": {"Ge–Br": 2.81, "Sb–Br": 2.82, "Rb–Br": 3.36}, "neighbours": {"Rb": "6 Br at 3.36 Å [RbBr₆ octahedron]", "Ge": "6 Br at 2.81 Å [GeBr₆ octahedron, angles 84 to 99°]", "Sb": "6 Br at 2.82 Å [SbBr₆ octahedron, angles 84 to 99°]", "Br": "1 Ge at 2.81 Å, 1 Sb at 2.82 Å (Ge–Br–Sb 96°) and 1 Rb at 3.36 Å"}, "lowest_mixture_of_other_formulas": [{"formula": "RbSb2Br7", "space_group": "P-1", "share_of_atoms": 0.556, "formation_energy_eV_per_atom": -0.956, "structure_is_by_analogy": true}, {"formula": "RbGe2Br5", "space_group": "Ima2", "share_of_atoms": 0.444, "formation_energy_eV_per_atom": -0.959, "structure_is_by_analogy": true}], "energy_above_that_mixture_meV_per_atom": 50}, "structure": {"cell": {"a": 7.227, "c": 7.264}, "sites": [["Rb", "1a", 0, 0, 0], ["Ge", "1d", "1/3", "2/3", 0.5], ["Sb", "1f", "2/3", "1/3", 0.5], ["Br", "6l", 0.001, 0.3766, 0.2718]], "relaxed_in": "r²SCAN+rVV10", "before_relaxation": {"source": "a calculated one from the Alexandria database", "space_group": "P312", "cell": {"a": 7.336, "c": 7.721}, "sites": [["Rb", "1a", 0, 0, 0], ["Ge", "1d", "1/3", "2/3", 0.5], ["Sb", "1f", "2/3", "1/3", 0.5], ["Br", "6l", 0.0012, 0.3746, 0.2857]]}}, "notes_on_the_results": {"notes": ["Through its 6 Br, Ge shares edges with 3 Sb. Through its 6 Br, Sb shares edges with 3 Ge. That count leaves out Rb.", "The formation energy is relative to bcc Rb, diamond Ge, rhombohedral Sb and solid Br₂.", "No moments survive from a start with parallel spins.", "The band gap is indirect, from a point near k = (0.67, −0.33, 0.29) to A. The least direct gap lies at A. Here k is in the reciprocal axes of the conventional cell."], "on_the_method": {"known_error": "On compounds with a large volume per atom in our tests, it missed measured formation enthalpies by 0.06 eV per atom and volumes by 1.7% on average. Its competing phases and elements may have used any of our builds. Put on one zero, their energies agreed within 0.13 meV per atom in nine of ten, but about one magnetic run in fifty ended in another state."}}, "run_times": {"relaxation_and_ground_state": ["The learned potential PET-MAD, first guess at the structure, which DFT may not use (9 atoms): 14 s on 4 vCPUs (AMD EPYC).", "r²SCAN+rVV10 single point, 2 runs (9 atoms): 8 s (3×3×3 k-mesh) and 19 s (48 k-points, spin-polarised) on 4 vCPUs (Intel Xeon).", "r²SCAN+rVV10 relaxation (9 atoms, 48 k-points, 7 steps): 24 s on 4 vCPUs (Intel Xeon).", "r²SCAN+rVV10 relaxation, 2 runs (9 atoms, 2 steps): 5 s (4×4×4 k-mesh) and 11 s (5×5×5 k-mesh) on 16 vCPUs (Intel Xeon).", "r²SCAN+rVV10 single point with band energies, 3 runs (9 atoms, 4×4×4 k-mesh): from 13 s (bands at 35 k-points) to 14 s (bands at 7 k-points) on 4 vCPUs, summing to 40 s.", "r²SCAN+rVV10+SOC single point with band energies, 2 runs (9 atoms, 3×3×3 k-mesh): 6 s (bands at 11 k-points) and 9 s (with a search for the band edges over many further k-points) on 16 vCPUs (Intel Xeon).", "Together these used 15 vCPU-minutes."]}}